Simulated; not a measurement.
{"formula": "Ca3PN", "space_group": "Pm-3m", "property": "spin–orbit splittings at the band edges", "method": {"name": "r²SCAN with spin–orbit coupling", "program": "dft", "known_error": "In our tests on 11 semiconductors with no atom heavier than tellurium, r²SCAN's split-off energies were typically 5% under the measured ones (in Carrier and Wei, arXiv:cond-mat/0403409), while its gaps are usually too narrow, and its spin splittings have had only one test against measurement (Sakano et al., arXiv:1205.3005)."}, "notes": ["The bands, and so the gap, were made self-consistent with spin–orbit coupling, with no atom moved.", "The crystal has an inversion, which with time reversal keeps every level twofold, so no band's spins are split.", "The remaining notes are on the crystal's structure and ground state.", "A real form can lie above another if it is made at high pressure or temperature. DFT can also misrank two forms, as r²SCAN puts rutile above anatase, and hcp Co above bcc.", "The gap in r²SCAN is typically 20 to 30% too narrow, by our tests."], "caution": "The crystal's structure or ground state is in some doubt; see the notes after the results.", "values": {"r²SCAN_gap_without_the_coupling_eV": 1.14, "r²SCAN_gap_with_the_coupling_eV": 1.13, "valence_top_at": "Γ", "conduction_bottom_at": "Γ", "valence_split_off_energy_eV": 0.031, "valence_spin_splitting_meV": 0, "valence_spin_splitting_coefficient_α_eV_Å": 0, "conduction_spin_splitting_meV": 0, "conduction_spin_splitting_coefficient_α_eV_Å": 0}, "structure": {"cell": {"a": 4.699}, "sites": [["Ca", "3c", 0, 0.5, 0.5], ["P", "1a", 0, 0, 0], ["N", "1b", 0.5, 0.5, 0.5]], "relaxed_in": "r²SCAN", "starting_structure": "a calculated one from the Materials Project"}, "ground_state": {"method": "r²SCAN", "program": "dft", "energy_above_hull_meV_per_atom": 28, "magnetic_order": "none"}, "notes_on_the_results": {"notes": ["Without the coupling, the valence edge at Γ is a threefold level. With it, the edge there is fourfold, counting spins, and a twofold level lies 31 meV lower, which is the split-off energy.", "Without the coupling, the conduction edge isn't a threefold level that lies clear of the other bands, so it gets no split-off energy.", "The remaining notes are on the crystal's structure and ground state.", "The crystal lies 28 meV per atom above another structure of this formula, one built by analogy with a form of Ca₃AsN, in space group Pnma."]}, "run_times": {"this_property": ["r²SCAN+SOC single point with band energies (5 atoms, 5×5×5 k-mesh, with a search for the band edges): 12 s on 16 vCPUs (AMD EPYC)."]}}